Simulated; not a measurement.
{"formula": "CuNiMnSe4", "space_group": "Imma", "property": "plasma frequency and Fermi velocity", "method": {"name": "r²SCAN", "program": "The DFT code and BoltzTraP2 26.3.1", "known_error": "In our tests on 28 metals, its plasma frequencies missed the measured ones by 13% in the median and were mostly too high, most of all in the magnets Fe and FeSn, at 1.7 and 2.6 times the measured."}, "notes": ["BoltzTraP2 interpolated the bands from 865 irreducible k-points. The sums over the Fermi surface are at 300 K, without spin–orbit coupling. The plasma frequency is Drude's, unscreened. All electrons are taken to have one mean free path λ, which isn't calculated. Correlations that make electrons heavier are left out.", "These are the figures of the magnetic order that is given, and can change much with that order.", "The remaining notes are on the crystal's structure and ground state.", "Without a U, r²SCAN can turn an insulating sulfide or selenide with moments into a metal, as r²SCAN did GaV₄S₈ in our tests, though most such metals had no gap in HSE06 either.", "r²SCAN can give a metal moments that are too large, or that the real one lacks, and can choose the wrong order."], "values": {"plasma_frequency_eV": 2.6, "rms_fermi_velocity_1e5_m_per_s": 3.47, "resistivity_times_mean_free_path_1e-16_ohm_m2": 26.9, "lowest_plasma_frequency_eV": 2.53, "highest_plasma_frequency_eV": 2.67, "resistivity_times_mean_free_path_along_best_axis_1e-16_ohm_m2": 25.1, "resistivity_times_mean_free_path_along_worst_axis_1e-16_ohm_m2": 28.7, "spin_polarisation_of_current_percent": 90}, "structure": {"cell": {"a": 7.226, "b": 7.263, "c": 10.299}, "sites": [["Cu", "4e", 0, 0.25, 0.6226], ["Ni", "4a", 0, 0, 0], ["Mn", "4c", 0.25, 0.25, 0.25], ["Se", "8h", 0, 0.0114, 0.2385], ["Se", "8i", 0.2287, 0.25, 0.006]], "relaxed_in": "r²SCAN", "starting_structure": "a calculated one from the Alexandria database"}, "ground_state": {"method": "r²SCAN", "program": "dft", "energy_above_hull_meV_per_atom": 18, "magnetic_order": "ferromagnetic"}, "notes_on_the_results": {"notes": ["The plasma frequency is 2.67 eV along a, 2.60 along c and 2.53 along b, with a root mean square of 2.60.", "The resistivity times λ is 25.1 × 10⁻¹⁶ Ω m² along a, 27.1 along c and 28.7 along b, with a harmonic mean of 26.9.", "The mean plasma frequency is 2.54 eV for the majority spin and 0.58 eV for the minority spin, which add in squares. In these sums the two spins have 0.38 and 0.03 states per eV and atom, with root-mean-square velocities of 3.53 and 2.71 × 10⁵ m/s. With one relaxation time, the current's spin polarisation is 90%, in favour of the majority spin."]}, "run_times": {"this_property": ["r²SCAN single point with band energies, 9 runs (14 atoms, 7×7×7 k-mesh, spin-polarised): from 27 s (bands at 58 k-points) to 79 s (bands at 320 k-points) on 16 vCPUs (AMD EPYC), summing to 8.2 min.", "BoltzTraP2, band interpolation and Boltzmann transport, 4 runs (14 atoms): from 3 s (14 bands, 58 irreducible k-points) to 7 s (15 bands, 865 irreducible k-points) on 4 vCPUs (AMD EPYC), summing to 16 s.", "Together these used 2.2 vCPU-hours."]}}